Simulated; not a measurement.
{"formula": "Ba2LaMoO6", "space_group": "C2/m", "property": "dielectric response", "method": {"name": "r²SCAN+U (U = 2.7 eV on Mo) finite displacements for the vibrations and the Born charges, by forces and Berry phases, and HSE06 perturbation theory for the electronic permittivity, at 0 K, in its magnetic order and averaged over that order's domains", "program": "dft", "known_error": "In our tests of this method on magnetic insulators in which HSE06 gave a value, most of them with a U, the electronic permittivity was typically 5% from the measured one (12 crystals, whose mean errors reached 10%), and the static one typically 7% (15, many measured at room temperature, whose mean errors reached 21%), but no tested crystal had a moment on a 4d or 5d metal."}, "notes": ["Perturbation theory here doesn't take r²SCAN with spin, so the electronic permittivity is HSE06's, on the same structure.", "The indices and the reflectance, at normal incidence, hold well below the gap and above the vibrations, and the polarisability is by Clausius and Mossotti's relation. A single permittivity is a mean over directions, and the single index and the reflectance follow from the mean electronic permittivity. The principal indices are listed lowest first, and the birefringence is their spread.", "Tensors have x along a and y in the plane of a and b, and a Born tensor is that of the atom at its site's listed position, with a row for each direction of the field. An element's sites are numbered in the structure's order.", "The listed frequencies are harmonic, at Γ and transverse, with each degenerate set given once. Stability away from Γ wasn't calculated.", "The remaining notes are on the crystal's structure and ground state.", "The gap in r²SCAN+U may be too narrow, but a U on Mo or W can also open a gap in a crystal that is really a metal.", "r²SCAN+U can choose the wrong magnetic order, or give one to a crystal that really has none.", "A U can give moments to a compound with one d electron that really has none, as it does the metal SrVO₃, and VO₂, whose ions really pair."], "caution": "Some of these results are doubtful; see the notes after them.", "structure": {"cell": {"a": 10.435, "b": 6.107, "c": 6.168, "beta": 125.54}, "sites": [["Ba", "4i", 0.2471, 0, 0.7376], ["La", "2a", 0, 0, 0], ["Mo", "2d", 0, 0.5, 0.5], ["O", "4i", 0.2807, 0, 0.2126], ["O", "8j", 0.0385, 0.2666, 0.3105]], "relaxed_in": "r²SCAN+U (U = 2.7 eV on Mo)", "starting_structure": "a calculated one, made by putting other elements into a structure from the Materials Project or the Crystallography Open Database and relaxing it with the learned potential PET-OMat"}, "values": {"static_permittivity": 42.9, "electronic_permittivity": 4.56, "ionic_permittivity": 38.4, "refractive_index": 2.14, "principal_refractive_indices": [2.118, 2.141, 2.149], "birefringence": 0.031, "reflectance_below_the_gap": 0.131, "electronic_polarisability_Å3_per_formula_unit": 20.7, "static_permittivity_tensor": [[36.6, 0, 8.1], [0, 58.1, 0], [8.1, 0, 34.0]], "electronic_permittivity_tensor": [[4.5, 0, -0.03], [0, 4.58, 0], [-0.03, 0, 4.61]], "born_charges_e": [{"site": "Ba", "mean": 2.71, "tensor": [[2.71, 0, 0.04], [0, 2.66, 0], [-0.05, 0, 2.75]]}, {"site": "La", "mean": 5.0, "tensor": [[4.75, 0, -0.49], [0, 4.93, 0], [0.33, 0, 5.31]]}, {"site": "Mo", "mean": 6.7, "tensor": [[6.94, 0, 0.7], [0, 6.26, 0], [0.58, 0, 6.9]]}, {"site": "O1", "mean": -2.92, "tensor": [[-3.61, 0, -1.58], [0, -1.7, 0], [-1.63, 0, -3.45]]}, {"site": "O2", "mean": -2.82, "tensor": [[-2.47, 1.01, 0.72], [0.96, -3.27, -1.14], [0.61, -1.08, -2.7]]}], "infrared_active_frequencies_cm-1": [84, 104, 127, 135, 141, 176, 194, 209, 248, 308, 316, 323, 440, 453, 491], "permittivity_that_each_adds": [13.7, 4.46, 0.85, 1.8, 6.2, 4.65, 0.0, 0.4, 0.63, 0.79, 0.93, 1.11, 1.03, 0.75, 1.07], "other_optical_frequencies_cm-1": [67, 90, 98, 104, 108, 192, 316, 319, 356, 503, 515, 761], "highest_polar_longitudinal_frequency_cm-1": 718}, "ground_state": {"method": "r²SCAN+U", "program": "dft", "energy_above_hull_meV_per_atom": 16, "magnetic_order": "antiferromagnetic"}, "notes_on_the_results": {"notes": ["Of the 38.4 that the ions add to the mean permittivity, 13.7 comes from the vibration at 84 cm⁻¹ (kinetic energy 61% O and 33% Ba), 6.20 from that at 141 cm⁻¹ (57% La and 37% O) and 4.65 from that at 176 cm⁻¹ (49% O and 41% La). The polar vibrations' mean frequency, weighted by what each adds and taken over inverse squares, is 113 cm⁻¹.", "The lowest optical vibration's kinetic energy is 87% O and 13% Ba, and the highest one's 100% O.", "Where the gap without exact exchange is narrow or closed, as it is here, HSE06's electronic permittivity can be far off.", "The structure's symmetry forbids piezoelectricity.", "For comparison, the crystal was relaxed again and calculated wholly in PBEsol, with a U of 4.38 eV on Mo. Its volume there is 2.3% smaller. Its gap on the k-mesh is then 1.06 eV. That gives a mean electronic permittivity of 5.25 and a static one of 43.9, with the lowest vibration at 68 cm⁻¹. That relaxation, and any run in PBEsol with phonons or Berry phases, count in this record's times, but not in its values."]}, "run_times": {"this_property": ["r²SCAN+U finite-difference Γ-point phonons with their ground state, 2 runs (20 atoms, spin-polarised): 17 min (72 k-points) and 56 min (256 k-points) on 16 vCPUs (Intel Xeon).", "r²SCAN+U single point with Berry-phase polarisation, 31 runs (20 atoms, 180 k-points, spin-polarised): 41 s to 4.2 min each on 16 vCPUs (Intel Xeon), summing to 70 min.", "HSE06 single point (20 atoms, 24 k-points, spin-polarised): 7.9 min on 16 vCPUs (Intel Xeon).", "HSE06 DFPT permittivity and Born charges with their ground state (20 atoms, 24 k-points, further k-points of its own for the field's response, spin-polarised): 13 min on 32 vCPUs (Intel Xeon).", "PBEsol+U single point, 4 runs (20 atoms, spin-polarised): from 10 s (18 k-points, light settings) to 55 s (36 k-points) on 4 vCPUs, summing to 1.7 min.", "PBEsol+U single point (20 atoms, 120 k-points, spin-polarised): 30 s on 16 vCPUs (Intel Xeon).", "PBEsol+U search for the lowest filling of the orbitals, 2 runs (20 atoms, 8 k-points, spin-polarised, light settings): 16 to 96 s each on 4 vCPUs (AMD EPYC).", "PBEsol+U relaxation (20 atoms, 36 k-points, spin-polarised, 8 steps): 29 s on 16 vCPUs (Intel Xeon).", "PBEsol+U single point with band energies, 2 runs (20 atoms, 120 k-points, spin-polarised): 32 s (bands at 58 k-points) and 77 s (bands at 145 k-points) on 16 vCPUs (Intel Xeon).", "PBEsol+U DFPT Γ-point phonons, permittivity and Born charges with their ground state (20 atoms, 72 k-points, further k-points of its own for the field's response, spin-polarised): 9.5 min on 16 vCPUs (Intel Xeon).", "PBEsol+U DFPT Γ-point phonons with their ground state (20 atoms, 288 k-points, spin-polarised): 24 min on 16 vCPUs (Intel Xeon).", "Together these used 57 vCPU-hours."]}}